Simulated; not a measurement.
{"formula": "HfGeO4", "space_group": "I4_1/a", "property": "relaxed structure and ground state", "method": {"name": "r²SCAN+D3", "program": "dft", "in_general": "The crystal is relaxed with density functional theory in a plane-wave PAW code, using r²SCAN+D3, with spin. That is r²SCAN, a meta-GGA functional, with the D3(BJ) correction for dispersion forces. DFT starts from a learned potential's guess (PET-MAD or PET-OMat) where that lies near the starting structure, and from the starting structure too where the guess goes far. A few collinear magnetic orders are tried wherever a moment survives, and the relaxation keeps the starting symmetry unless such an order lowers it. All this is at 0 K, for perfectly ordered crystals, without zero-point energy, spin–orbit coupling or a Hubbard U. D3 adds an attraction between pairs of atoms, whose strength goes by their elements and their numbers of neighbours. It is used with Becke–Johnson damping and without its three-body term. D4 has one, but its pair terms differ too, since they depend on charges and have other fitted numbers. In the binding between layers, chains or molecules, that difference outweighed the triples in about half of 38 crystals that we compared. For some elements the pairs' strength can change abruptly with the number of neighbours, which put steps of up to 75 meV per atom in the energies of their measured crystals as we scaled the cells. Such steps turned up with Cr, Mn, Fe, Co, Ni, Ge, Mo, Tc, Ru, Pd, In, Sn, W, Re, Tl and Pb, though seldom with some of them."}, "notes": ["The dispersion term of r²SCAN+D3 can change abruptly with an atom's number of neighbours. As we scaled measured crystals' cells, this put steps of up to 5 meV per atom in the energies of some with Ge. We didn't check this crystal or its elements' references for such a step. One could make its cell and energy wrong."], "structure": {"origin_choice": 2, "cell": {"a": 4.845, "c": 10.487}, "sites": [["Hf", "4a", 0, 0.25, 0.125], ["Ge", "4b", 0, 0.25, 0.625], ["O", "16f", 0.1725, 0.0181, 0.293]], "relaxed_in": "r²SCAN+D3", "starting_structure": "a measured one from the Crystallography Open Database", "before_relaxation": {"space_group": "I4_1/a", "origin_choice": 2, "cell": {"a": 4.862, "c": 10.497}, "sites": [["Hf", "4a", 0, 0.25, 0.125], ["Ge", "4b", 0, 0.25, 0.625], ["O", "16f", 0.1739, 0.0178, 0.2919]]}}, "values": {"volume_Å3_per_atom": 10.26, "density_g_per_cm3": 8.5, "formation_energy_eV_per_atom": -2.873, "band_gap_eV": 5.04, "least_direct_gap_eV": 5.18, "magnetic_order": "none"}, "measured": ["Measured at an unlisted temperature: a = 4.862 Å and c = 10.497 Å (Ennaciri et al., Journal of the Less Common Metals, 1986; COD 1001684). The relaxed volume is 0.8% smaller. In the measured cell, the relaxed fractional coordinates put every atom within 0.02 Å of its measured place."], "notes_on_the_results": {"notes": ["Relaxed HfGeO₄: space group I4_1/a, 12 atoms in the primitive cell, 10.26 Å³ per atom, 8.50 g/cm³", "Neighbours: Hf has 8 O (4 at 2.13 and 4 at 2.25 Å) [HfO₈ triangular dodecahedron]. Ge has 4 O at 1.77 Å [GeO₄ tetrahedron, angles 104 to 122°]. O has 1 Ge at 1.77 Å and 2 Hf at 2.13 and 2.25 Å. The shortest Hf–Ge distance is 3.43 Å, Hf–Hf 3.57 Å and Ge–Ge 3.57 Å.", "Formation energy: −2.873 eV per atom, from hcp Hf (space group P6_3/mmc), Ge (space group Fd-3m) and O₂ molecules.", "Magnetism: no moments survive from a start with parallel spins.", "Band gap (r²SCAN+D3): 5.04 eV, indirect, from Γ to a point near k = (0.58, 0.15, 0.01). The least direct gap is 5.18 eV, at a point near k = (0.6, 0.13, 0.03). Here k is in the reciprocal axes of the conventional cell."]}, "run_times": {"this_calculation": ["r²SCAN+D3 single point, 2 runs (12 atoms): 8 s (75 k-points, spin-polarised) and 10 s (432 k-points) on 4 vCPUs (AMD EPYC).", "r²SCAN+D3 relaxation (12 atoms, 75 k-points, 5 steps): 8 s on 4 vCPUs (AMD EPYC).", "r²SCAN+D3 single point with band energies, 3 runs (12 atoms, 75 k-points): from 6 s (bands at 19 k-points) to 10 s (bands at 81 k-points) on 4 vCPUs (AMD EPYC), summing to 24 s.", "s-dftd3, D3 dispersion energies at several volumes (12 atoms): 1 s on 4 vCPUs (AMD EPYC).", "Together these used 3.4 vCPU-minutes."]}}